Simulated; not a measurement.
{"formula": "Lu2TlC", "space_group": "P6_3/mmc", "property": "electric field gradients and quadrupole couplings", "method": {"name": "r²SCAN", "program": "dft", "known_error": "In our tests on 74 crystals, 83 quadrupole couplings of various elements lay typically 10% from the measured ones, and within 25% four times in five, though small ones can be far off."}, "notes": ["The gradients are for atoms at rest. Vzz is the tensor's principal value of largest size. A coupling is the size of eQVzz/h, for the isotope's tabulated quadrupole moment Q (Stone, IAEA, INDC(NDS)-0833, 2021).", "Spin–orbit coupling is left out, which can move the gradients at and beside Lu and Tl. In our tests it moved some heavy elements' by next to nothing, and Bi's in Bi₂Se₃ by over half.", "We haven't compared a gradient at Tl with measurement, so the known error doesn't cover it."], "caution": "Some of these results are doubtful; see the notes after them.", "values": {"sites": {"Lu": {"Vzz_1e21_V_per_m2": 6.67, "asymmetry": 0.0, "Vzz_axis": "along c", "isotope": "175Lu", "quadrupole_coupling_size_MHz": 563, "highest_NQR_line_MHz": 121}, "Tl": {"Vzz_1e21_V_per_m2": -83.3, "asymmetry": 0.0}, "C": {"Vzz_1e21_V_per_m2": 0.54, "asymmetry": 0.0}}}, "structure": {"cell": {"a": 3.511, "c": 15.735}, "sites": [["Lu", "4f", "1/3", "2/3", 0.5824], ["Tl", "2c", "1/3", "2/3", 0.25], ["C", "2a", 0, 0, 0]], "relaxed_in": "r²SCAN", "starting_structure": "a calculated one, made by putting other elements into a structure from the Materials Project or the Crystallography Open Database and relaxing it with the learned potential PET-OMat"}, "ground_state": {"method": "r²SCAN", "program": "dft", "energy_above_hull_meV_per_atom": 0, "magnetic_order": "none"}, "notes_on_the_results": {"notes": ["At Tl and C, a coarser mesh of k-points may change the gradient by up to a quarter, or by 0.04 × 10²¹ V/m² where it is small.", "The remaining notes are on the crystal's structure and ground state.", "Spin–orbit coupling takes the ground state's density of states at the Fermi level from 0.38 to 0.18 per eV per atom."]}, "run_times": {"this_property": ["r²SCAN single point with electric field gradients (8 atoms, 3,174 k-points): 28 s on 16 vCPUs (Intel Xeon).", "r²SCAN single point with electric field gradients (8 atoms, 1,296 k-points): 48 s on 4 vCPUs (Intel Xeon).", "Together these used 11 vCPU-minutes."]}}